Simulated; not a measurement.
{"formula": "C16H38N4O4", "space_group": "P-1", "property": "spin–orbit splittings at the band edges", "method": {"name": "r²SCAN with spin–orbit coupling", "program": "dft", "known_error": "In our tests on 11 semiconductors with no atom heavier than tellurium, r²SCAN's split-off energies were typically 5% under the measured ones (in Carrier and Wei, arXiv:cond-mat/0403409), while its gaps are usually too narrow, and its spin splittings have had only one test against measurement (Sakano et al., arXiv:1205.3005)."}, "notes": ["The bands, and so the gap, were made self-consistent with spin–orbit coupling, with no atom moved.", "The crystal has an inversion, which with time reversal keeps every level twofold, so no band's spins are split.", "Coordinates of k are in the reciprocal axes of the conventional cell.", "The remaining notes are on the crystal's structure and ground state.", "In a crystal of molecules, the gap in r²SCAN+rVV10 was typically 35 to 45% narrower than by G₀W₀ in our tests."], "structure": {"cell": {"a": 5.107, "b": 7.286, "c": 13.186, "alpha": 97.2, "beta": 98.46, "gamma": 104.23}, "sites": [["C", "2i", 0.0155, 0.2451, 0.429], ["C", "2i", 0.0522, 0.299, 0.0798], ["C", "2i", 0.1162, 0.4535, 0.0125], ["C", "2i", 0.2222, 0.0507, 0.1707], ["C", "2i", 0.2864, 0.2073, 0.1047], ["C", "2i", 0.3678, 0.2829, 0.7143], ["C", "2i", 0.3942, 0.8039, 0.2612], ["C", "2i", 0.4557, 0.9575, 0.1931], ["H", "2i", 0.0027, 0.36, 0.1527], ["H", "2i", 0.0343, 0.9406, 0.1313], ["H", "2i", 0.134, 0.8127, 0.9596], ["H", "2i", 0.1424, 0.5542, 0.637], ["H", "2i", 0.1638, 0.3906, 0.9396], ["H", "2i", 0.205, 0.4582, 0.3598], ["H", "2i", 0.1778, 0.1117, 0.2444], ["H", "2i", 0.2226, 0.9567, 0.507], ["H", "2i", 0.1783, 0.1695, 0.6808], ["H", "2i", 0.2102, 0.6895, 0.2228], ["H", "2i", 0.304, 0.5644, 0.0511], ["H", "2i", 0.3373, 0.1475, 0.0318], ["H", "2i", 0.3973, 0.8031, 0.5624], ["H", "2i", 0.3329, 0.3615, 0.7852], ["H", "2i", 0.3484, 0.8667, 0.3342], ["H", "2i", 0.375, 0.3407, 0.5739], ["H", "2i", 0.3562, 0.9316, 0.7688], ["H", "2i", 0.4723, 0.3183, 0.1451], ["H", "2i", 0.4996, 0.8946, 0.1195], ["O", "2i", 0.2312, 0.1919, 0.4548], ["O", "2i", 0.419, 0.4176, 0.6441], ["N", "2i", 0.0187, 0.3865, 0.3729], ["N", "2i", 0.2196, 0.8393, 0.5419]], "relaxed_in": "r²SCAN+rVV10", "starting_structure": "a measured one from the Crystallography Open Database"}, "values": {"r²SCAN_gap_without_the_coupling_eV": 6.07, "r²SCAN_gap_with_the_coupling_eV": 6.07, "valence_top_at": "near k = (0.42, 0.33, −0.17)", "conduction_bottom_at": "near k = (−0.02, 0.17, 0.29)", "valence_spin_splitting_meV": 0, "valence_spin_splitting_coefficient_α_eV_Å": 0, "conduction_spin_splitting_meV": 0, "conduction_spin_splitting_coefficient_α_eV_Å": 0}, "ground_state": {"method": "r²SCAN+rVV10", "program": "dft", "energy_above_hull_meV_per_atom": 55, "magnetic_order": "none"}, "notes_on_the_results": {"notes": ["Without the coupling, neither edge is a threefold level that lies clear of the other bands, so no split-off energy is given.", "The remaining notes are on the crystal's structure and ground state.", "Its volume ends 9% smaller than in the measured structure from which it began. The calculation leaves out thermal and zero-point expansion."]}, "run_times": {"this_property": ["r²SCAN single point, 2 runs (62 atoms): 6 s (24 k-points) and 15 s (96 k-points) on 16 vCPUs (AMD EPYC).", "r²SCAN single point with band energies, 3 runs (62 atoms, 24 k-points): from 7 s (bands at 15 k-points) to 17 s (bands at 70 k-points) on 16 vCPUs (AMD EPYC), summing to 37 s.", "r²SCAN+SOC single point with band energies (62 atoms, 24 k-points, with a search for the band edges over many further k-points): 30 s on 16 vCPUs (Intel Xeon).", "Together these used 23 vCPU-minutes."]}}